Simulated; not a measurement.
{"formula": "Cu5Ga3", "space_group": "Cmcm", "property": "electric field gradients and quadrupole couplings", "method": {"name": "r²SCAN", "program": "dft", "known_error": "In our tests on 74 crystals, 83 quadrupole couplings of various elements lay typically 10% from the measured ones, and within 25% four times in five, though small ones can be far off."}, "notes": ["The gradients are for atoms at rest. Vzz is the tensor's principal value of largest size. A coupling is the size of eQVzz/h, for the isotope's tabulated quadrupole moment Q (Stone, IAEA, INDC(NDS)-0833, 2021). A site's number counts its element's sites in the structure's order."], "caution": "Some of these results are doubtful; see the notes after them.", "values": {"sites": {"Cu1": {"Vzz_1e21_V_per_m2": 1.2, "asymmetry": 0.13, "Vzz_axis": "along c", "isotope": "63Cu", "quadrupole_coupling_size_MHz": 6.4, "highest_NQR_line_MHz": 3.21}, "Cu2": {"Vzz_1e21_V_per_m2": -0.98, "asymmetry": 0.07, "Vzz_axis": "towards a neighbouring Ga", "isotope": "63Cu", "quadrupole_coupling_size_MHz": 5.19, "highest_NQR_line_MHz": 2.6}, "Cu3": {"Vzz_1e21_V_per_m2": -2.54, "asymmetry": 0.52, "Vzz_axis": "towards a neighbouring Cu", "isotope": "63Cu", "quadrupole_coupling_size_MHz": 13.5, "highest_NQR_line_MHz": 7.07}, "Ga1": {"Vzz_1e21_V_per_m2": 4.05, "asymmetry": 0.44, "isotope": "69Ga", "quadrupole_coupling_size_MHz": 16.8, "highest_NQR_line_MHz": 8.65}, "Ga2": {"Vzz_1e21_V_per_m2": -1.58, "asymmetry": 0.33, "isotope": "69Ga", "quadrupole_coupling_size_MHz": 6.52, "highest_NQR_line_MHz": 3.32}}}, "structure": {"cell": {"a": 8.167, "b": 6.089, "c": 8.167}, "sites": [["Cu", "4c", 0, 0.029, 0.25], ["Cu", "8f", 0, 0.2793, 0.522], ["Cu", "8g", 0.2289, 0.7424, 0.25], ["Ga", "4c", 0, 0.4541, 0.25], ["Ga", "8e", 0.2249, 0, 0]], "relaxed_in": "r²SCAN", "starting_structure": "a calculated one from the Alexandria database"}, "ground_state": {"method": "r²SCAN", "program": "dft", "energy_above_hull_meV_per_atom": 53, "magnetic_order": "none"}, "notes_on_the_results": {"notes": ["At Cu1, a coarser mesh of k-points changes the gradient by 7%.", "At Cu2, a coarser mesh of k-points changes the gradient by 15%.", "By Löwdin's projections, Cu1's d orbitals hold 9.76 electrons, and dxy + dx²−y² − (dxz + dyz)/2 − dz² is 0.00, with z along the axis of Vzz; Cu2's d orbitals hold 9.72 electrons, and dxy + dx²−y² − (dxz + dyz)/2 − dz² is −0.02, with z along the axis of Vzz; Cu3's d orbitals hold 9.73 electrons, and dxy + dx²−y² − (dxz + dyz)/2 − dz² is −0.03, with z along the axis of Vzz. These counts move charge from anions to cations, so they compare only between sites with like neighbours, and to about 0.03 electron. A positive imbalance makes Vzz more positive, but uneven p orbitals, which aren't counted, often outweigh it.", "At Ga1 and Ga2, a coarser mesh of k-points may change the gradient by up to a quarter, or by 0.04 × 10²¹ V/m² where it is small."]}, "run_times": {"this_property": ["r²SCAN single point with electric field gradients, 2 runs (16 atoms): 12 s (500 k-points) and 22 s (960 k-points) on 16 vCPUs (AMD EPYC).", "r²SCAN single point (16 atoms, 500 k-points): 26 s on 16 vCPUs (AMD EPYC).", "Together these used 16 vCPU-minutes."]}}